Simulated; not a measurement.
{"film": "amorphous InGaZnO₄ of low density (5.24 g/cm³)", "defect": "one added H", "method": "Plane-wave PAW DFT in VASP 6.6.1, with the potentials In_d, Ga_d_GW, Zn, O and H, at 450 eV, in a periodic amorphous cell of about 72 metal atoms, made self-consistent at the one k-point (¼, ¼, ¼). Each run begins with a rough one in PBEsol, which in a charged cell gives a BRMIX warning, as it starts from neutral atoms. Every run is a single point at a structure that r²SCAN relaxed in our DFT code, in a cell that a learned potential had quenched. A defect's structure is a minimum from a search about one site. It needn't be the lowest there, nor its charge the stable one. The cell has one defect for about 100 O, and a uniform background cancels any charge. Its O are matched to the perfect film's by the least movement, which also names any vacant site, and a distance from the defect is from the nearest of that site and its H. r²SCAN and LAK are meta-GGAs, and HSE06 is a screened hybrid. A shift is a core electron's binding energy, as XPS sees it, less its element's mean in the perfect cell. An initial-state shift has no hole, and is that of the depth of r²SCAN's 1s level, for the metals too. A shift with the hole comes from the cost in total energy of taking an electron from one atom's O 1s, In 3d, Ga 2p or Zn 2p shell and out of the cell, while the valence electrons relax, without spin, and the atoms and the other core electrons are held. That cost less the 1s level's depth is set against its mean over eight O, or two atoms of that metal, drawn at random from the perfect cell, and the difference is added to the initial-state shift. A defect's cell is aligned with the perfect one on the levels of the half of the atoms that lie furthest from the defect. The atoms described are any hydroxyl's O, the nearest metal to any H on metal and, where electrons are trapped, the nearby metal or pair of metals whose spheres gain most s electrons in r²SCAN. Beside an H, those must also match the metals that hold the electrons in our DFT code. If that leaves no O or no metal, the most changed one is added, which is that within 4 Å whose 1s level the defect moves most, up or down. In, Ga and Zn count as bonded to O within 2.65, 2.35 and 2.5 Å, and to H within 2.45, 2.2 and 2.25, and H to O within 1.3.", "film's_making": "The film is modelled by 8 cubic, periodic and stoichiometric cells of 168 atoms, with no surface and no hydrogen of their own. A learned potential cooled each from a melt, at 10 K/ps from 1,900 to 700 K, in a swollen box that it then released, which left it less dense, with wider voids. r²SCAN relaxed the cells to zero pressure, though a cube keeps a shear stress of about 1 GPa, and aged them: it put a vacancy (neutral, and +2) or a proton at each O, or a hydride beside each metal atom, relaxed, undid that and relaxed again, and kept any form that was over 0.04 eV lower with no O–O or metal–metal bond. A wider search can still find lower ones. A sputtered or ALD film isn't made so, and its structure may differ.", "known_errors": "An initial-state shift can have the wrong sign beside a defect: in our first 450 or so defects, r²SCAN's hole added 0.4 to 1.0 eV at a hydroxyl, and took 0.3 to 1.0 eV from a metal with trapped electrons, 0.2 ± 0.1 from a hydride's metal and 0.1 ± 0.2 from an O beside a vacancy. Beside a charged defect that was alone, with no free carriers, the shifts would be roughly 0.2 eV higher for each positive charge and lower for each negative one, which can be 100% of them, and that isn't added. The few drawn atoms leave the zero of the shifts with a hole unsure by about 0.04 eV, or 8% of a shift of 0.5 eV. In five defects' cells, a cutoff of 600 eV or four k-points moved r²SCAN's shifts by at most 0.01 eV, or 2% of their mean size. Between gases, such shifts were within about 5% of those of PySCF with all electrons, though each metal had only two or three gases. No larger cell was tried, and no second code has repeated a film.", "lab_check": "Against hydroxyls' measured O 1s shifts in eight crystalline hydroxides and oxyhydroxides, r²SCAN's were 14% (0.16 eV) off on average, mostly too small, which passes our bar of 25%. LAK's and HSE06's were 12% off. In amorphous InGaZnO₄, ZnGa₂O₄ and ZnAl₂O₄, seven separations of O 1s from a metal's line, less the same in that metal's own oxide, were 92% (0.23 eV) off in r²SCAN, which misses that bar, though the sources themselves scatter by 0.1 to 0.3 eV. The shifts of metal–metal bonds in GaSe and InSe had the right sign and were 33% too small, but are too few for a test. No shift at a vacancy or a hydride was checked.", "series": "XPS shifts: added H atoms in amorphous InGaZnO₄ of low density (5.24 g/cm³)", "cell": {"name": "cell 8, site 141", "atoms_with_no_defect": "In24 Ga24 Zn24 O96", "side_Å": 13.34, "film's_density_g/cm³": 5.24}, "charge": "+1", "hydrogen_is": "a hydroxyl", "atoms_within_4_Å_of_the_defect_or_described_below,_by_their_numbers_in_this_cell,_xyz_in_Å": "H 168: 0.00 0.00 0.00; O 81: 0.95 0.19 0.15; O 150: -1.75 -0.26 -0.13; Zn 60: -1.50 1.63 0.79; Zn 63: -1.14 -1.14 -1.80; O 126: -0.81 0.73 2.39; In 7: -1.40 -1.32 1.86; In 3: 1.35 0.29 2.33; In 22: 2.23 -0.76 -1.37; In 11: 1.67 2.21 -0.38; O 86: 0.64 -1.70 2.28; O 95: 0.64 -1.59 -2.44; O 113: -0.25 3.01 0.20; O 127: 1.55 1.30 -2.30; O 99: 1.93 2.41 1.69; O 141: -1.26 0.18 -3.33; O 124: 2.80 -2.23 0.15; O 74: 3.49 0.93 -0.65; Zn 59: 1.42 -3.13 1.36; Ga 33: 0.26 1.17 -3.59; O 142: -1.62 -3.29 1.37; In 5: -3.95 -0.09 0.18; O 118: -3.38 1.83 1.02", "about_this_form": ["A wider search in r²SCAN has since found a lower form at this site and charge."], "atoms": [{"line": "O 1s of atom 81", "is": "a hydroxyl's O", "neighbours_(and_how_many_O_each_metal_has)": "In at 2.20 Å (6 O), In at 2.22 Å (6 O), In at 2.22 Å (6 O); H at 0.982 Å", "from_the_defect_Å": 0.98, "in_the_perfect_film": "In at 2.12 Å (6 O), In at 2.14 Å (5 O), In at 2.15 Å (6 O)", "moved_from_there_Å": 0.19, "initial-state_shift_in_r²SCAN_eV": 0.76, "of_which_the_change_from_the_perfect_film_eV": 1.44, "shift_with_the_hole_eV": {"r²SCAN": 1.36, "LAK": 1.52, "HSE06": 1.38}}, {"line": "Zn 2p of atom 59", "is": "the most changed metal within 4 Å", "neighbours": "O at 1.86, 1.87 and 2.04 Å; nearest metal Zn at 3.18 Å", "from_the_defect_Å": 3.69, "in_the_perfect_film": "O at 1.89, 1.91, 2.00 and 2.31 Å; nearest metal In at 3.05 Å", "moved_from_there_Å": 0.52, "initial-state_shift_in_r²SCAN_eV": 0.42, "of_which_the_change_from_the_perfect_film_eV": 0.54, "shift_with_the_hole_eV": {"r²SCAN": 0.35, "LAK": 0.31, "HSE06": 0.39}}], "other_atoms_within_4_Å": {"columns": "the atom (and its neighbours), its distance from the defect in Å, its initial-state shift in r²SCAN, and the change in that from the perfect film, in eV", "rows": ["O 150 (In2Zn2) 1.77 0.14 0.19", "Zn 60 (4 O) 2.35 0.21 0.36", "Zn 63 (4 O) 2.41 -0.09 0.13", "O 126 (In2Zn2) 2.63 -0.15 0.30", "In 7 (5 O) 2.68 -0.35 -0.01", "In 3 (6 O) 2.71 -0.19 0.18", "In 22 (6 O, was 5 O) 2.72 -0.28 0.16", "In 11 (6 O) 2.80 0.14 0.45", "O 86 (In2Zn) 2.91 -0.61 0.23", "O 95 (In2Zn) 2.98 -0.49 -0.16", "O 113 (In2Zn2) 3.03 0.84 0.30", "O 127 (In3Ga) 3.06 0.05 0.04", "O 99 (In4) 3.52 0.20 0.17", "O 141 (Ga2Zn) 3.57 0.18 0.14", "O 124 (In2GaZn, was In2Zn) 3.58 0.30 0.71", "O 74 (In4) 3.67 -0.24 -0.12", "Ga 33 (4 O) 3.78 -0.07 0.09", "O 142 (InZn2, was InZn3) 3.91 -0.62 -0.52", "In 5 (5 O) 3.96 0.16 0.09", "O 118 (InZn3) 3.98 0.09 0.17"]}, "initial-state_shifts_in_r²SCAN_of_the_cell's_95_O_other_than_a_hydroxyl's": {"mean_change_from_the_perfect_film_of_the_12_within_4_Å_eV": 0.12, "greatest_eV": {"here": 0.84, "at_the_same_sites_in_the_perfect_film": 0.76}, "number_over_+0.8_eV": {"here": 2, "at_the_same_sites_in_the_perfect_film": 0}}, "rough_addition_to_the_shifts_beside_the_defect_if_it_were_alone,_with_no_background_or_free_carriers,_as_a_point_charge_in_the_film's_calculated_static_permittivity_eV": 0.25, "mean_seconds_for_one_hole_on_16_vCPUs,_with_the_last_two_starting_from_r²SCAN's_orbitals": {"the start in PBEsol": 242, "r²SCAN": 366, "LAK": 392, "HSE06": 2566}, "run_times": ["r²SCAN ground state, with core levels and field gradients, in VASP, 2 runs (168 to 169 atoms): 448 to 573 s each on 16 vCPUs (AMD EPYC).", "single points with a core hole in r²SCAN, then LAK, then HSE06, in VASP, 2 runs (169 atoms): 3,442 to 3,691 s each on 16 vCPUs (AMD EPYC).", "LAK ground state, with core levels and field gradients, in VASP (169 atoms): 899 s on 16 vCPUs (Intel Xeon).", "HSE06 ground state, with core levels and field gradients, in VASP (169 atoms): 3,158 s on 16 vCPUs (Intel Xeon)."]}